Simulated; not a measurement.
{"formula": "Na4Ni(P2O7)F2", "space_group": "Imma", "property": "magnetic ground state among collinear orders", "method": {"name": "r²SCAN+U (U = 2.4 eV on Ni)", "program": "dft", "known_error": "On oxides and halides with a U in our tests, it told rightly whether a magnet has a net moment or is an antiferromagnet in 158 of 184, missed measured ordered moments by 0.3 μB on average, and gave an order to 10 of 11 that really have none. Its competing phases and elements may have used one too. Put on one zero, their energies agreed within 0.13 meV per atom in nine of ten, but about one magnetic run in fifty ended in another state."}, "notes": ["The moments are spins alone, and a site's is that within a sphere whose radius is about 0.4 of its atom's shortest bond.", "In our tests on oxides of divalent Mn or Ni, the gap in r²SCAN with a U was mostly too narrow, by up to 1.8 eV."], "caution": "Some of these results are doubtful; see the notes after them.", "values": {"magnetic_order": "antiferromagnetic", "kind_of_order_is_decided_in_this_method": true, "net_moment_μB_per_formula_unit": 0.0, "site_moments_μB": {"Ni": [1.72, -1.72]}, "list_of_orders": [{"order": "the ground state's order (spins opposed in all of the Ni–Ni pairs at 3.52 Å, none at 7.76 Å and all at 8.42 Å)", "energy_meV_per_magnetic_atom": -6.7}, {"order": "spins opposed in all of the Ni–Ni pairs at 3.52 Å, all at 7.76 Å and half at 8.42 Å", "energy_meV_per_magnetic_atom": -6.7}, {"order": "spins opposed in all of the Ni–Ni pairs at 3.52 Å, none at 7.76 Å and none at 8.42 Å", "energy_meV_per_magnetic_atom": -6.7}, {"order": "spins opposed in half of the Ni–Ni pairs at 3.52 Å, none at 7.76 Å and half at 8.42 Å", "energy_meV_per_magnetic_atom": -3.3}, {"order": "parallel spins", "energy_meV_per_magnetic_atom": 0}]}, "structure": {"cell": {"a": 7.035, "b": 14.954, "c": 7.759}, "sites": [["Na", "8g", 0.25, 0.0167, 0.25], ["Na", "8h", 0, 0.1389, 0.9513], ["Ni", "4c", 0.25, 0.25, 0.25], ["P", "8h", 0, 0.1524, 0.5311], ["O", "4e", 0, 0.25, 0.6291], ["O", "8h", 0, 0.0847, 0.6745], ["O", "16j", 0.1803, 0.1495, 0.422], ["F", "4a", 0, 0, 0], ["F", "4e", 0, 0.25, 0.1329]], "relaxed_in": "r²SCAN+U (U = 2.4 eV on Ni)", "starting_structure": "a calculated one from the Materials Project"}, "ground_state": {"method": "r²SCAN+U", "program": "dft", "energy_above_hull_meV_per_atom": 0}, "notes_on_the_results": {"notes": ["By their coarse meshes of k-points, the list's energies can be several meV off.", "Spins are opposed in all of the Ni–Ni pairs at 3.52 Å. The spins form alternating (110) layers, 3.2 Å apart.", "This is the lowest state found from nine collinear starts. The list's distances and energies, per Ni, are from rougher runs with fewer k-points, on the structure relaxed from parallel spins. With the full k-points, and relaxed only where that promised a gain, this state lies 6.7 meV per Ni below parallel spins. Relaxing this order promised next to no gain, so its structure is the one to which the parallel start relaxed. The list leaves out further states, from −3.3 up."]}}